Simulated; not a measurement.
{"formula": "Pr(HCO2)3", "space_group": "R3m", "property": "piezoelectric response", "method": {"name": "r²SCAN, from the Berry phases and stresses of strained cells, the Born charges and the vibrations at Γ, at 0 K", "program": "our DFT code", "known_error": "In our tests of r²SCAN on three crystals like wurtzite, d₃₃ was 2 to 20% from the measured one, and a soft crystal's coefficients, or those whose electrons' and atoms' parts largely cancel, can be much further off; none of those tests used our PAW files with 4f in the core."}, "notes": ["The H nuclei's zero-point motion is left out, and can change the response greatly where a hydrogen bond is short or a group of atoms turns easily.", "The coefficients are the independent ones of one domain, in Voigt's notation, with x along a and y in the plane of a and b. e is for a held strain, and d for a free crystal. Both change sign in the inverted crystal.", "The remaining notes are on the crystal's structure and ground state.", "Pr is calculated as trivalent, with its 4f electrons held in the core, so their moment and levels are left out. Its PAW file is pslibrary's, regenerated with an added f projector that was set by agreement with VASP.", "Pr's filled 4f level can really lie above the anions' bands, and narrow the gap greatly.", "The gap in r²SCAN is usually too narrow, unless a real 4f level lies inside it."], "structure": {"cell": {"a": 10.645, "c": 4.115}, "sites": [["Pr", "3a", 0, 0, 0], ["H", "9b", 0.1613, 0.8387, 0.4599], ["C", "9b", 0.1803, 0.8197, 0.207], ["O", "9b", 0.1345, 0.8655, 0.9827], ["O", "9b", 0.2483, 0.7517, 0.1633]], "relaxed_in": "r²SCAN", "starting_structure": "a measured one from the Crystallography Open Database"}, "values": {"largest_longitudinal_e_C_per_m2": 0.36, "largest_longitudinal_d_pC_per_N": 6.1, "largest_shear_d_pC_per_N": 11.9, "size_of_hydrostatic_d_pC_per_N": 2.4, "largest_longitudinal_g_mV_m_per_N": 96.5, "largest_thickness_coupling_k2_percent": 2.0, "largest_shear_thickness_coupling_k2_percent": 4.5, "largest_clamped_film_e31f_C_per_m2": 0.39, "largest_harvesting_figure_GPa": 2.3, "e_C_per_m2": {"e15": -0.17, "e22": 0.2, "e31": -0.09, "e33": -0.36}, "d_pC_per_N": {"d15": -8.0, "d22": 4.4, "d31": 0.4, "d33": -3.2}, "elastic_constants_GPa": {"C11": 130, "C12": 67.5, "C13": 52.4, "C33": 125, "C44": 31.4, "C14": -9.7}}, "ground_state": {"method": "r²SCAN", "program": "our DFT code", "energy_above_hull_meV_per_atom": 120, "magnetic_order_without_4f_moments": "none"}, "notes_on_the_results": {"notes": ["The longitudinal e is largest in size along c, at −0.36 C/m². Of that, +0.08 comes from the electrons with the atoms held, and −0.44 from the atoms' shifts.", "A plate's most nearly longitudinal thickness vibration has a coupling k² of up to 2.0%, with the plate's normal along c. Along it, the static permittivity with the cell held is 5.6, and the stiffness against stretching is 125 GPa. A shear thickness vibration's k² is up to 4.5%, with the normal along a. Its motion is along (x, y, z) = (0.00, 0.70, 0.71), with an e of 0.26 C/m² in size and a stiffness at zero field of 21.7 GPa. The static permittivity along that normal is 7.3.", "In a film that its substrate holds in the plane, the transverse coefficient e₃₁,f, which is the charge on its faces for a stretch in the plane, is up to 0.39 C/m² in size, with the film's normal along (x, y, z) = (0.00, −1.00, 0.06). With that normal, e₃₁,f is +0.39 C/m² for a stretch along (x, y, z) = (1.00, 0.00, 0.00), against +0.12 for one across that. Of the +0.39, −0.42 comes from the electrons with the atoms held, and +0.81 from the atoms' shifts, to which the vibration at 231 cm⁻¹ (52% O, 26% Pr and 13% C, by kinetic energy) gives +0.57. The harvesting figure e₃₁,f²/ε is up to 2.3 GPa, with the normal along (x, y, z) = (0.00, −1.00, 0.07), where the film's relative permittivity is 7.4.", "In size, the largest longitudinal d is 6.1 pC/N, along (x, y, z) = (0.00, −0.90, 0.43). The largest voltage coefficient g of a plate with electrodes on its faces, which is d over the free crystal's permittivity, both along its normal, is 96.5 mV m/N, along (x, y, z) = (0.00, −0.86, 0.51). The largest shear coefficient of any cut is 11.9 pC/N in size, with the field along a, and the shear in a plane that contains the field. The hydrostatic coefficient, which is the polarisation that an equal pressure on all sides gives, is 2.4 pC/N in size. For a field along the polar axis, in whichever sense gives the larger result, the least of the three principal strain coefficients is −0.4 pC/N. That is no further from zero than its error of 0.8 pC/N, so its sign isn't settled."]}, "run_times": {"this_property": ["Our DFT code, r²SCAN DFPT Γ-point phonons, permittivity and Born charges with their ground state (13 atoms, 112 k-points): 2.4 min on 16 vCPUs (AMD EPYC).", "Our DFT code, r²SCAN single point with Berry-phase polarisation, 5 runs (13 atoms, 6×6×6 k-mesh): 9 to 15 s each on 4 vCPUs (AMD EPYC), summing to 63 s.", "Together these used 43 vCPU-minutes."]}}